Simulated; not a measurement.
{"formula": "CaLaF5", "space_group": "C2/c", "property": "band gap under pressure", "method": {"name": "r²SCAN, from cells of slightly less and more volume with the shape and atoms relaxed, at 0 K", "program": "dft", "known_error": "In our tests of r²SCAN on nine mostly stiff crystals without moments, the gap's dE/d ln V was on average 1.0 eV from the measured one and its dE/dP 7 meV per GPa, though a soft crystal's error per GPa can be many times that."}, "notes": ["The remaining notes are on the crystal's structure and ground state.", "The gap of a halide in r²SCAN is typically 25 to 35% too narrow, by our tests."], "caution": "Some of these results are doubtful; see the notes after them.", "structure": {"cell": {"a": 4.362, "b": 15.895, "c": 5.716, "beta": 93.58}, "sites": [["Ca", "4e", 0, 0.1854, 0.25], ["La", "4e", 0, 0.4209, 0.25], ["F", "4e", 0, 0.8647, 0.25], ["F", "8f", -0.0005, 0.3005, -0.0089], ["F", "8f", 0.2482, 0.4507, 0.624]], "relaxed_in": "r²SCAN", "starting_structure": "a guess, made by putting other elements into a structure that a learned potential had relaxed, and scaling its cell"}, "values": {"gap_slope_with_pressure_meV_per_GPa": null, "gap_slope_with_log_volume_eV": null, "least_direct_gap_slope_with_log_volume_eV": null, "hydrostatic_bulk_modulus_GPa": 53.4}, "ground_state": {"method": "r²SCAN", "program": "dft", "energy_above_hull_meV_per_atom": 142, "band_gap_eV": 7.42, "magnetic_order": "none"}, "notes_on_the_results": {"notes": ["With 2% less and more volume (steps of 0.02 in ln V), and the shape and atoms relaxed, the pressure changes by +1.17 and −0.97 GPa, which is a bulk modulus of 53.4 GPa. Each 1% of volume changes a by 0.55%, b by 0.09% and c by 0.42%, and the angles too.", "The r²SCAN gap changes by −20 meV when squeezed and by −6 meV when stretched. Those make no single slope. The squeezed side alone gives a dE/d ln V of 1.02 eV and the stretched side −0.29, and neither counts as a result.", "The least direct gap changes by −2 meV when squeezed and by −10 meV when stretched. Those make no single slope. The squeezed side alone gives a dE/d ln V of 0.12 eV and the stretched side −0.49, and neither counts as a result.", "A small strain leads to a lower energy, so the structure may be unstable, and these results are for it with its symmetry kept."]}, "run_times": {"this_property": ["r²SCAN relaxation in a fixed cell, 9 runs (14 atoms, 216 k-points): from 10 s (2 steps) to 22 s (5 steps) on 16 vCPUs (AMD EPYC), summing to 2.5 min.", "r²SCAN single point with band energies, 3 runs (14 atoms, 48 k-points): from 18 s (bands at 64 k-points) to 18 s (bands at 65 k-points) on 4 vCPUs (AMD EPYC), summing to 54 s.", "Together these used 44 vCPU-minutes."]}}